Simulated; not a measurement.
{"formula": "Li3Er2YSe6", "space_group": "C2/m", "property": "effective masses", "method": {"name": "r²SCAN without spin–orbit coupling or phonons, as the bare bands' conductivity masses, averaged over each edge's carriers at 300 K", "program": "Our DFT code and BoltzTraP2 26.3.1", "known_error": "We have no test with 4f electrons in the core, and in our tests against HSE06 with spin–orbit coupling, r²SCAN's mean masses were 8% off for the electrons of 12 semiconductors and 13% off for the holes of nine, which were mostly too light."}, "notes": ["A carrier's mass is the harmonic mean over directions.", "The distance to the next band is the least at one k-point, among the states within 0.1 eV of the edge.", "Real 4f levels, which are left out, can lie within the gap, and then take the place of a band edge.", "Coordinates of k are in the reciprocal axes of the conventional cell.", "The remaining notes are on the crystal's structure and ground state.", "Er is calculated as trivalent, with its 4f electrons held in the core, so their moment and levels are left out. Its PAW file is pslibrary's, regenerated with an added f projector that was set by agreement with VASP.", "The gap in r²SCAN is usually too narrow, but the 4f levels that are left out, above all Pr's and Tb's, can really lie inside a wide gap, and make the real one narrower still."], "structure": {"cell": {"a": 6.987, "b": 12.101, "c": 6.886, "beta": 109.77}, "sites": [["Li", "2a", 0, 0, 0], ["Li", "4g", 0, 0.333, 0], ["Er", "4h", 0, 0.1666, 0.5], ["Y", "2d", 0, 0.5, 0.5], ["Se", "4i", 0.2474, 0, 0.7504], ["Se", "8j", 0.2486, 0.168, 0.25]], "relaxed_in": "r²SCAN", "starting_structure": "a calculated one from the Alexandria database"}, "values": {"electron_mass_mₑ": 0.45, "electron_masses_by_direction_mₑ": {"along a": 0.41, "along b": 0.41, "normal to the ab plane": 0.55}, "electron_density_of_states_mass_mₑ": 1.2, "effective_density_of_conduction_states_at_300_K_per_cm3": 3.2e+19, "conduction_bottom_at": "zone-boundary point k = (0, 1, 0)", "distance_to_the_next_conduction_band_eV": 0.56, "hole_mass_mₑ": 0.77, "hole_masses_by_direction_mₑ": {"normal to the ab plane": 0.36, "along a": 1.8, "along b": 1.8}, "hole_density_of_states_mass_mₑ": 2.2, "effective_density_of_valence_states_at_300_K_per_cm3": 8.1e+19, "valence_top_at": "near k = (0.06, 0.08, −0.01)", "distance_to_the_next_valence_band_eV": 0.0}, "ground_state": {"method": "r²SCAN", "program": "our DFT code", "energy_above_hull_meV_per_atom": 0, "magnetic_order_without_4f_moments": "none"}, "run_times": {"this_property": ["Our DFT code, r²SCAN single point with band energies, 6 runs (12 atoms, 36 k-points): from 13 s (bands at 64 k-points) to 39 s (bands at 320 k-points) on 16 vCPUs (Intel Xeon), summing to 2.3 min.", "Our DFT code, r²SCAN single point with band energies (12 atoms, 36 k-points, bands at 1 k-point): 12 s on 4 vCPUs (Intel Xeon).", "BoltzTraP2, band interpolation and Boltzmann transport (12 atoms, 5 bands, 711 irreducible k-points): 21 s on 4 vCPUs (AMD EPYC).", "Together these used 40 vCPU-minutes."]}}